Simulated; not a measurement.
{"title": "I* + H* → HI(g), at an adatom and the nearest rest atom (Ge–I and Sn–H) on Ge(111)-2×2 with adatoms", "sort": "recombinative desorption", "process": "epitaxy on Ge from the vapour, or its doping, pretreatment or contamination", "equation": "I* + H* → HI(g)", "surface": "Ge(111)-2×2 with adatoms: one adatom over a second-layer atom (the T4 site) and one rest atom in each 2×2 unit, as a model of the clean face's larger reconstruction. It is clean but for the reacting site. The site is an adatom and the nearest rest atom (Ge and Sn), of which the first bears I and the second H. In the equation, * marks a group on the surface.", "series": [{"series": "recombinative desorption, as the reaction changes (crystal: Ge; face: (111)-2×2 with adatoms; cover of the other sites: none; site: an adatom and the nearest rest atom; site's atoms: Ge and Sn)", "what_changes": "the reaction", "here": "I* + H* → HI(g), at an adatom and the nearest rest atom (Ge–I and Sn–H)"}, {"series": "recombinative desorption, as the site's atoms change (reaction: I* + H* → HI(g); crystal: Ge; face: (111)-2×2 with adatoms; cover of the other sites: none; site: an adatom and the nearest rest atom)", "what_changes": "the site's atoms", "here": "at an adatom and the nearest rest atom (Ge–I and Sn–H)"}, {"series": "recombinative desorption, as the face changes (reaction: I* + H* → HI(g); crystal: Ge; cover of the other sites: none; site's atoms: Ge and Sn)", "what_changes": "the face", "here": "(111)-2×2 with adatoms, at an adatom and the nearest rest atom (Ge–I and Sn–H)"}], "method": {"slab": "The slab has 8 atomic layers, and was built at the bulk's r²SCAN+rVV10 lattice constants. Its lowest two layers are held, as is the underside's ending of H. The top's reconstruction and cover were chosen, and weren't tested against others. For this record DFT relaxed all but the 36 held atoms of the slab's 113 (SnGe₉₈H₁₃I), in a periodic cell of 13.86 by 13.86 Å at 60° (1.66 nm²) that is 30 Å high.", "dft": "Plane-wave PAW DFT in our DFT code, with a cutoff of 510 eV (around which the plane waves fade out), a 2×2 mesh of k-points shifted from Γ by 0.5 and 0.5 of a step, Gaussian smearing of 0.02 eV and a dipole correction. Each gas is one molecule in a box, at the same cutoff. Structures were converged on r²SCAN+rVV10's own forces, to 0.03 eV/Å unless a doubt says otherwise, by our optimiser, in which a learned potential only chooses the next point. Each energy is then a single point with a search for lower electronic states, magnetic ones included. The values in HSE06-D3(BJ), rev-vdW-DF2 and RPBE are such single points on r²SCAN+rVV10's structures, and not those methods' own minima or saddles. RPBE has no dispersion term, so can put a state that dispersion binds, as it does a large adsorbed molecule, far too high.", "search": "Paths were searched with the potential PET-MAD (PET-MAD-S 1.6, learned from r²SCAN without spin), with D3(BJ) added. From 2 choices of reacting atoms it relaxed 95 poses with the bonds half made, tried to climb from 2 of them to saddles, and drove the bonds from 10 other starts, and found 11 paths, repeats included. One of the lowest paths was then tried in DFT. Each saddle has a negative curvature in DFT, and was followed down on both sides. A lower path, or another reaction altogether, may exist.", "zero_point_terms": "They are harmonic, from the vibrations of 13 atoms at and around the reacting bonds, with all the others held. Each is for r²SCAN+rVV10's own states, and needn't suit a method whose value is between others."}, "known_errors": ["This sort of step missed our check against measurements. Against 6 measured barriers to the desorption of H₂ from Si, Ge and diamond, and of HCl and HBr from Ge, with zero-point terms added and the lowest of our mechanisms for each, r²SCAN+rVV10 was off by 0.33 eV on average (15% of their mean size), and too high in 4. On the same structures the error was 0.34 eV (15%) in HSE06-D3(BJ), 0.43 eV (19%) in rev-vdW-DF2, 0.49 eV (21%) in RPBE. Of 8 differences over 0.3 eV between those cases, r²SCAN+rVV10 had the right sign in 8, and was off by 0.63 eV (39%) on average. Most of the references rest on desorption peaks with an assumed prefactor, and are uncertain by about 15%. The largest misses, on diamond, are each for one mechanism. ", "In 94 random steps of this kind, a second search with two to four times the tries found a path more than 0.1 eV lower, or one with no barrier, in 6, where barriers averaged 1.0 eV. Six slower ones hadn't ended, and neither search can find a mechanism that wasn't among its routes.", "On our structures, mostly of non-metals, VASP's single points repeated 133 of r²SCAN+rVV10's barriers to 0.008 eV on average (1% of their mean size), and 159 reaction energies to 0.012 eV (1%). A finer k-mesh moved such values by under 0.01 eV on average (under 1%), and by 0.17 eV at most.", "Energies are electronic ones, extrapolated to no smearing, with no zero-point, thermal or entropy terms and no spin–orbit coupling. They hold for this slab and coverage, and the slab's size wasn't varied for this case."], "doubts": ["Some of these results are doubtful; see the notes after them."], "reacting_bonds": {"site_and_mechanism": "the two groups join and leave", "bonds_to_form": ["I112–H113"], "bonds_to_break": ["Sn3–H113"], "bonds_free_to_break_or_stay": ["Ge110–I112", "Ge110–Ge4"]}, "outcome": "One saddle was found on the path. The path's largest rise is from the surface before the step to the products apart.", "values": [{"quantity": "barrier", "definition": "The energy of the saddle less that of the surface before the step.", "eV": {"r²SCAN+rVV10": 1.03, "HSE06-D3(BJ)": 1.07, "rev-vdW-DF2": 0.74, "RPBE": 0.83}, "agreement": "The slab's 3 methods with dispersion span 0.33 eV, or 32% of r²SCAN+rVV10's value.", "zero_point_term_to_add_eV": {"r²SCAN+rVV10": -0.05}}, {"quantity": "reverse barrier", "definition": "The energy of the saddle less that of the path's end.", "eV": {"r²SCAN+rVV10": 0.05, "HSE06-D3(BJ)": 0.09, "rev-vdW-DF2": 0.05, "RPBE": -0.06}, "agreement": "The slab's 3 methods with dispersion span 0.04 eV. RPBE, without dispersion, has the opposite sign to r²SCAN+rVV10.", "zero_point_term_to_add_eV": {"r²SCAN+rVV10": -0.01}}, {"quantity": "largest rise", "definition": "Each method's own largest rise from one state to a later one, between the reactants and the products, among the states that it calculated. In r²SCAN+rVV10 it's from the surface before the step to the products apart.", "eV": {"r²SCAN+rVV10": 1.33, "HSE06-D3(BJ)": 1.45, "rev-vdW-DF2": 1.01, "RPBE": 0.89}, "agreement": "The slab's 3 methods with dispersion span 0.44 eV, or 33% of r²SCAN+rVV10's value.", "zero_point_term_to_add_eV": {"r²SCAN+rVV10": -0.06}}, {"quantity": "reaction energy", "definition": "The energy of the products apart less that of the surface before the step. It's negative where the step releases energy. The surface after is the lowest of 2 relaxed forms.", "eV": {"r²SCAN+rVV10": 1.33, "HSE06-D3(BJ)": 1.45, "rev-vdW-DF2": 1.01, "RPBE": 0.81}, "agreement": "The slab's 3 methods with dispersion agree on the sign, and span 0.44 eV, or 33% of r²SCAN+rVV10's value. RPBE, without dispersion, has the same sign as r²SCAN+rVV10.", "zero_point_term_to_add_eV": {"r²SCAN+rVV10": -0.06}}, {"quantity": "reaction energy before anything leaves", "definition": "The energy of the path's end less that of the surface before the step.", "eV": {"r²SCAN+rVV10": 0.98, "HSE06-D3(BJ)": 0.98, "rev-vdW-DF2": 0.7, "RPBE": 0.89}, "agreement": "The slab's 3 methods with dispersion agree on the sign, and span 0.28 eV, or 29% of r²SCAN+rVV10's value. RPBE, without dispersion, has the same sign as r²SCAN+rVV10.", "zero_point_term_to_add_eV": {"r²SCAN+rVV10": -0.04}}, {"quantity": "desorption energy of what leaves", "definition": "The energy of the products apart less that of the path's end. It includes the surface's relaxation afterwards, and no barrier to it was searched for.", "eV": {"r²SCAN+rVV10": 0.35, "HSE06-D3(BJ)": 0.47, "rev-vdW-DF2": 0.31, "RPBE": -0.08}, "agreement": "The slab's 3 methods with dispersion agree on the sign, and span 0.16 eV, or 46% of r²SCAN+rVV10's value. RPBE, without dispersion, has the opposite sign to r²SCAN+rVV10.", "zero_point_term_to_add_eV": {"r²SCAN+rVV10": -0.02}}], "rate_constants": {"about": "log₁₀ of rates in s⁻¹ over one saddle at one site, by harmonic transition-state theory. Each takes its method's energies, and r²SCAN+rVV10's quantum vibrations of the atoms that the zero-point terms cover, with those under 50 cm⁻¹ raised to that. The spread is that of the methods with dispersion. It isn't the whole error, since tunnelling, other paths, anharmonic motion and the other atoms' entropy are left out. None is given where a barrier is too low for the theory, or from a molecule that the method binds by under 3kT. They haven't been checked against measurements, and aren't rates of growth or etching.", "tables": [{"of": "From the surface before the step over the saddle. The products lie above this saddle, so the whole step can be far slower.", "rates": [{"celsius": 300, "log10_per_second": {"r²SCAN+rVV10": 4.5, "HSE06-D3(BJ)": 4.1, "rev-vdW-DF2": 7.0, "RPBE": 6.2}, "spread_in_decades": 2.9}, {"celsius": 400, "log10_per_second": {"r²SCAN+rVV10": 5.8, "HSE06-D3(BJ)": 5.4, "rev-vdW-DF2": 7.9, "RPBE": 7.2}, "spread_in_decades": 2.5}, {"celsius": 500, "log10_per_second": {"r²SCAN+rVV10": 6.7, "HSE06-D3(BJ)": 6.5, "rev-vdW-DF2": 8.6, "RPBE": 8.0}, "spread_in_decades": 2.1}]}, {"of": "Backwards from the path's end over the saddle. The molecule can desorb instead, so this doesn't rank gases by how readily they react.", "rates": [{"celsius": 300, "log10_per_second": {"r²SCAN+rVV10": 11.7, "HSE06-D3(BJ)": 11.4, "rev-vdW-DF2": 11.7, "RPBE": null}, "spread_in_decades": 0.3}, {"celsius": 400, "log10_per_second": {"r²SCAN+rVV10": 11.7, "HSE06-D3(BJ)": 11.5, "rev-vdW-DF2": 11.8, "RPBE": null}, "spread_in_decades": 0.3}, {"celsius": 500, "log10_per_second": {"r²SCAN+rVV10": 11.8, "HSE06-D3(BJ)": 11.6, "rev-vdW-DF2": 11.8, "RPBE": null}, "spread_in_decades": 0.2}]}]}, "states": {"about": "All of these are r²SCAN+rVV10's, unless a key names another method. An atom's number is its place in the cell, and a bonded neighbour is any atom within about 1.3 times the sum of the covalent radii, which at a saddle can be a mere contact. Energies count from the surface before the step, with any arriving gas far away. An imaginary wavenumber is from DFT's curvature along a direction that the optimiser's model gave, so its size is a lower limit. Stiff vibrations are the harmonic ones above 1300 cm⁻¹, of the atoms around the reacting bonds alone. Bader's charges are left out where their basins were doubtful, and on a slab with covalent bonds between like atoms, where their signs can mislead. Löwdin's are on another scale, and are too positive by the electrons that their orbitals miss, as their mean shows. A slab's gap and edges are those of the whole thin slab at its k-points, surface states and underside included, so they aren't the material's own. Those points omit Γ, so they can overstate even the slab's gap, and serve only to compare states. Where a molecule has no bound empty level, its LUMO is a state of its box. The dipole is the whole cell's, and is positive where its positive end is on top.", "in_order": [{"state": "the surface before the step", "is": "a minimum", "energy_eV": 0.0, "lengths_Å": {"I112–H113": 5.12, "Sn3–H113": 1.72, "Ge110–I112": 2.57, "Ge110–Ge4": 2.62}, "stiff_vibrations_per_cm": [1862], "bonded_neighbours_Å": {"Sn3": "H113 1.72, Ge15 2.58, Ge14 2.58, Ge17 2.59", "Ge4": "Ge16 2.47, Ge13 2.51, Ge18 2.51, Ge110 2.62", "Ge110": "I112 2.57, Ge4 2.62, Ge2 2.63, Ge6 2.63, Ge16 2.86", "I112": "Ge110 2.57", "H113": "Sn3 1.72"}, "loewdin_charges_e": {"Sn3": 0.35, "Ge4": 0.01, "Ge110": 0.14, "I112": -0.12, "H113": -0.07, "mean of all atoms": 0.03}, "gap_eV": {"r²SCAN+rVV10": 0.51, "HSE06-D3(BJ)": 0.78}, "band_edges_from_the_vacuum_eV": {"r²SCAN+rVV10": {"highest_filled": -5.1, "lowest_empty": -4.58}, "HSE06-D3(BJ)": {"highest_filled": -5.21, "lowest_empty": -4.42}}, "dipole_e_Å": -0.53}, {"state": "the path's start", "is": "a minimum", "energy_eV": 0.0, "lengths_Å": {"I112–H113": 5.13, "Sn3–H113": 1.72, "Ge110–I112": 2.57, "Ge110–Ge4": 2.62}}, {"state": "the saddle", "is": "a saddle", "energy_eV": 1.03, "lengths_Å": {"I112–H113": 1.7, "Sn3–H113": 2.33, "Ge110–I112": 3.85, "Ge110–Ge4": 2.65}, "angles_deg": {"Sn3–H113–I112": 167, "Ge110–I112–H113": 78}, "imaginary_wavenumber_per_cm": 11, "stiff_vibrations_per_cm": [1532], "bonded_neighbours_Å": {"Sn3": "Ge14 2.65, Ge15 2.65, Ge17 2.65", "Ge4": "Ge16 2.49, Ge13 2.50, Ge18 2.50, Ge110 2.65", "Ge110": "Ge16 2.61, Ge6 2.61, Ge2 2.63, Ge4 2.65", "I112": "H113 1.70", "H113": "I112 1.70"}, "loewdin_charges_e": {"Sn3": 0.11, "Ge4": 0.02, "Ge110": 0.12, "I112": -0.1, "H113": 0.05, "mean of all atoms": 0.03}, "gap_eV": {"r²SCAN+rVV10": 0.56, "HSE06-D3(BJ)": 0.84}, "dipole_e_Å": -0.49}, {"state": "the path's end", "is": "a minimum", "energy_eV": 0.98, "lengths_Å": {"I112–H113": 1.68, "Sn3–H113": 2.47, "Ge110–I112": 4.58, "Ge110–Ge4": 2.63}, "stiff_vibrations_per_cm": [1685], "bonded_neighbours_Å": {"Sn3": "Ge14 2.65, Ge15 2.66, Ge17 2.66", "Ge4": "Ge16 2.49, Ge13 2.50, Ge18 2.50, Ge110 2.63", "Ge110": "Ge16 2.59, Ge4 2.63, Ge2 2.63, Ge6 2.63", "I112": "H113 1.68", "H113": "I112 1.68"}, "loewdin_charges_e": {"Sn3": 0.09, "Ge4": 0.02, "Ge110": 0.12, "I112": -0.07, "H113": 0.06, "mean of all atoms": 0.03}, "gap_eV": {"r²SCAN+rVV10": 0.57, "HSE06-D3(BJ)": 0.84}, "dipole_e_Å": -0.39}, {"state": "the surface after the step", "is": "a minimum", "lengths_Å": {"Ge110–Ge4": 2.62}, "bonded_neighbours_Å": {"Sn3": "Ge14 2.67, Ge15 2.67, Ge17 2.67", "Ge4": "Ge16 2.49, Ge13 2.50, Ge18 2.50, Ge110 2.62", "Ge110": "Ge16 2.59, Ge4 2.62, Ge2 2.63, Ge6 2.64"}, "loewdin_charges_e": {"Sn3": 0.1, "Ge4": 0.02, "Ge110": 0.1, "mean of all atoms": 0.03}, "gap_eV": {"r²SCAN+rVV10": 0.57, "HSE06-D3(BJ)": 0.84}, "band_edges_from_the_vacuum_eV": {"r²SCAN+rVV10": {"highest_filled": -4.76, "lowest_empty": -4.19}, "HSE06-D3(BJ)": {"highest_filled": -4.83, "lowest_empty": -3.99}}, "dipole_e_Å": -0.25}, {"state": "the leaving gas", "is": "a molecule of HI", "lengths_Å": {"I112–H113": 1.61}, "stiff_vibrations_per_cm": [2318], "bonded_neighbours_Å": {"I112": "H113 1.61", "H113": "I112 1.61"}, "loewdin_charges_e": {"I112": -0.04, "H113": 0.11, "mean of all atoms": 0.04}, "homo_lumo_gap_eV": {"r²SCAN+rVV10": 5.62, "HSE06-D3(BJ)": 6.2}}]}, "structures": {"about": "Positions in Å of the reacting groups and the atoms that hold them, with the vacuum along +z. The slab is periodic in its plane, so two bonded atoms may be printed a cell apart. The minima and saddles are r²SCAN+rVV10's.", "the path's start": "Ge2 9.41 0.15 18.10; Sn3 5.77 2.00 18.40; Ge4 12.51 2.00 18.10; Ge6 9.41 3.86 18.10; Ge13 13.70 -0.12 17.53; Ge14 7.01 -0.07 17.48; Ge15 3.36 2.01 17.45; Ge16 10.40 2.01 16.81; Ge17 7.00 4.08 17.48; Ge18 13.70 4.13 17.52; Ge110 10.41 2.01 19.67; I112 10.41 2.01 22.24; H113 5.74 2.00 20.11", "the saddle": "Ge2 9.32 0.09 18.02; Sn3 5.76 2.00 18.91; Ge4 12.59 2.01 18.05; Ge6 9.32 3.93 18.01; Ge13 13.74 -0.15 17.51; Ge14 6.89 0.07 17.50; Ge15 3.52 2.01 17.50; Ge16 10.41 2.01 16.86; Ge17 6.89 3.93 17.49; Ge18 13.74 4.16 17.50; Ge110 10.36 2.03 19.47; I112 7.83 3.37 22.05; H113 6.81 2.69 20.87", "the path's end": "Ge2 9.33 0.08 18.02; Sn3 5.78 2.02 18.94; Ge4 12.59 2.01 18.04; Ge6 9.31 3.94 18.01; Ge13 13.74 -0.15 17.50; Ge14 6.89 0.08 17.51; Ge15 3.54 2.02 17.51; Ge16 10.40 2.02 16.86; Ge17 6.88 3.93 17.47; Ge18 13.74 4.16 17.50; Ge110 10.38 2.02 19.45; I112 7.39 4.86 21.43; H113 6.66 3.57 20.64"}, "notes_on_the_results": {"doubts": ["At the saddle none of the step's own bonds is clearly forming or breaking: each is either well beyond a bond's length or little changed by the unstable mode, in which I112 moves most. So it's either a very loose saddle or that of another motion on the way, such as a group's turning. Values that rest on it are this path's, and a better path may lie lower."]}, "run_times": ["relaxations with the learned potential PET-MAD and D3(BJ) (113 atoms): 40 s on 8 vCPUs (AMD EPYC).", "search for the step's paths with the learned potential PET-MAD and D3(BJ) (113 atoms): 650 s on 16 vCPUs (Intel Xeon).", "r²SCAN+rVV10 relaxation in our DFT code, with the learned potential PET-MAD choosing the steps, 3 runs (111 to 113 atoms): 217 to 663 s each on 16 vCPUs (AMD EPYC, Intel Xeon).", "r²SCAN+rVV10 single point in our DFT code, with a search for lower electronic states, 4 runs (111 to 113 atoms): 724 to 1,690 s each on 16 vCPUs (AMD EPYC, AMD EPYC 9755, Intel Xeon).", "r²SCAN+rVV10 search for saddles and their ends in our DFT code, with the learned potential PET-MAD choosing the steps (113 atoms): 2,417 s on 32 vCPUs (AMD EPYC).", "r²SCAN+rVV10 single point in our DFT code, with a search for lower electronic states, 3 runs (113 atoms): 235 to 356 s each on 32 vCPUs (AMD EPYC).", "r²SCAN+rVV10 relaxation of a molecule in our DFT code, with the learned potential PET-MAD choosing the steps (2 atoms): 34 s on 8 vCPUs (Intel Xeon).", "r²SCAN+rVV10 single point of a molecule in our DFT code, with a search for lower electronic states (2 atoms): 28 s on 8 vCPUs (AMD EPYC 9755).", "rev-vdW-DF2 single point of a molecule in our DFT code, with a search for lower electronic states (2 atoms): 12 s on 8 vCPUs (AMD EPYC).", "RPBE single point of a molecule in our DFT code, with a search for lower electronic states (2 atoms): 7 s on 8 vCPUs (AMD EPYC).", "HSE06-D3(BJ) single point of a molecule in our DFT code, with a search for lower electronic states (2 atoms): 13 s on 8 vCPUs (AMD EPYC).", "rev-vdW-DF2 single point in our DFT code, with a search for lower electronic states (113 atoms): 543 s on 16 vCPUs (Intel Xeon).", "RPBE single point in our DFT code, with a search for lower electronic states (113 atoms): 525 s on 16 vCPUs (AMD EPYC 9755).", "HSE06-D3(BJ) single point in our DFT code, with a search for lower electronic states (113 atoms): 42 s on one H100.", "rev-vdW-DF2 single points on 3 structures in our DFT code, with a search for lower electronic states (113 atoms): 857 s on 16 vCPUs (AMD EPYC).", "RPBE single points on 3 structures in our DFT code, with a search for lower electronic states (113 atoms): 1,235 s on 16 vCPUs (Intel Xeon 6975P-C).", "HSE06-D3(BJ) single points on 3 structures in our DFT code, with a search for lower electronic states (113 atoms): 123 s on one H100.", "r²SCAN+rVV10 force constants by finite differences in our DFT code, 4 runs (111 to 113 atoms): 2,267 to 3,364 s each on 16 vCPUs (AMD EPYC, Intel Xeon).", "r²SCAN+rVV10 force constants by finite differences in our DFT code (2 atoms): 20 s on 8 vCPUs (AMD EPYC)."]}